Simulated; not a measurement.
{"material": "SrSnO₃/Ba₀.₅Pb₀.₅SnO₃ on PrScO₃(001)", "family": "junctions of perovskite oxides", "design": {"substrate": "PrScO3", "face": "001", "first": "SrSnO3", "second": "Ba0.5Pb0.5SnO3"}, "junction": "SrSnO₃/Ba₀.₅Pb₀.₅SnO₃ on PrScO₃(001)", "structure": "perovskite", "substrate": "PrScO₃", "face": "(001)", "method": {"program": "dft", "version": "0.2.0 for most permittivities and relaxations of superlattices", "settings": "PAW at 520 eV. Each layer is relaxed in r²SCAN as a strained bulk crystal. Its band edges are those of a dielectric-dependent hybrid, which is PBE0 with its share of exact exchange set once to the inverse of the layer's electronic permittivity in r²SCAN. r²SCAN adds the shifts from a finer k-mesh and from spin–orbit coupling. The potentials at the atoms of an r²SCAN superlattice line up the two layers, whose middles are held while the interfaces relax, and the barriers are the mean of its two interfaces'."}, "check_against_measurements": {"summary": "The barrier for holes was compared with five measured junctions (Schafranek et al., 2011; Treske et al., 2015; Baniecki et al., 2017; Kim et al., 2019; Hoffmann et al., 2026), which are too few for a verdict. Two of the five are photoemission values that their authors think 0.3 and 0.4 eV too small, and two more junctions were left out since laboratories disagree. Its mean error was 0.58 eV in a value, more than the measured values' mean size of 0.34 eV, and 0.43 eV in a change between two junctions, which beats predicting no change (0.73 eV) only through one of the five. Two barriers calculated as 1.1 eV were measured as 0.16 and 0.30 eV, and one calculated as −0.54 eV as 0.15 eV. HSE06, which hadn't been chosen beforehand, did better on the same five, with 0.37 eV in a value and 0.16 eV in a change. The barrier for electrons did worse than predicting no change, with a mean error of 1.2 eV on six junctions, whose values were derived from valence offsets and gaps, or from tunnelling fits that their authors call underestimates (Kim et al., 2017 and 2019; Cho et al., 2021). Alloys and the gaps are unchecked.", "properties": {"barrier for holes": {"bar": "missed, with too few cases, an error in a change of 0.43 eV, against a bar of 0.35 and 0.73 for predicting no change, and an error in a value of 0.58 eV, against a bar of 0.17", "least_change_taken_as_resolved": "0.75 eV"}}, "failed": {"barrier for electrons": "an error in a change of 0.83 eV, against a bar of 0.13 and 0.27 for predicting no change"}}, "warnings": "An alloy is one small ordered cell, the interfaces are undoped, and the atoms don't vibrate. Whether a layer could be grown, or would relax its strain, separate or take another structure, is untested. Each bulk layer keeps a centre of inversion, so a ferroelectric is calculated unpolarised. The superlattice's free planes can polarise. In five junctions with a titanate, barring their moves in the plane changed the r²SCAN line-up by up to 0.05 eV. Relaxed in the DFT code's r²SCAN, eleven alloys' lattice constants lay from 0.1% below to 0.8% above the interpolated ones, so an alloy's strains can be out by that much. Two B cations in equal amounts are in rock-salt order, whose gap may be far from a random alloy's. The layers share an AO plane at one interface and a BO₂ plane at the other, and the barriers are the mean of the two. Those planes leave no charge even where the cations' valences differ, so any electron gas is left out.", "definitions": "The barrier for electrons is the second layer's conduction edge less the first's, and that for holes is the first's valence edge less the second's. Of the four methods, the last is the result, and the only one that the check against measurements speaks of. The substrate only sets the lattice in the plane. Strain is positive under tension, against a lattice that in an alloy is interpolated linearly between calculated ones.", "barriers_from_the_first_layer_into_the_second_eV": {"r²SCAN": {"electrons": -0.395, "holes": -0.133}, "HSE06": {"electrons": -0.376, "holes": -0.399}, "dielectric-dependent hybrid": {"electrons": -0.518, "holes": -0.669}, "that hybrid with spin–orbit coupling": {"electrons": -0.533, "holes": -0.675}}, "calculated_alignment": "straddling (type I)", "layers": [{"material": "SrSnO₃", "is_an_ordered_model_of_an_alloy": false, "strains_along_the_cell_vectors_in_the_plane_percent": [-0.26, -0.26], "principal_strains_in_the_plane_percent": [-0.26, -0.26], "strain_along_the_growth_percent": 0.15, "mean_bonds_A": {"Sn–O": 2.058}, "mean_B_O_B_angles_degrees": {"in the plane": 158.0, "across the plane": 158.5}, "electronic_permittivity_r2scan": 3.97, "share_of_exact_exchange": 0.252, "orbitals_of_the_edges_r2scan": {"valence": {"O 2p": 0.992, "Sr 4p": 0.006}, "conduction": {"O 2s": 0.238, "O 2p": 0.206, "Sn 5s": 0.457, "Sr 4s": 0.008, "Sr 5s": 0.092}}, "gap_eV": {"r²SCAN": 2.667, "HSE06": 3.582, "dielectric-dependent hybrid": 4.326, "that hybrid with spin–orbit coupling": 4.331}, "structure_before_relaxing_A": {"symbols": ["O", "O", "O", "O", "O", "O", "O", "O", "O", "O", "O", "O", "Sn", "Sn", "Sn", "Sn", "Sr", "Sr", "Sr", "Sr"], "cell": [[5.708, 0.0, 0.0], [0.0, 5.708, 0.0], [0.0, 0.0, 8.106755]], "positions": [[1.2843, 1.5697, -0.202657], [4.1383, 1.2843, 0.202657], [1.5697, 4.4237, -0.202657], [4.4237, 4.1383, 0.202657], [0.285416, 0.0, 2.026689], [2.568584, 2.854, 2.026689], [1.2843, 1.5697, 4.256035], [4.1383, 1.2843, 3.85072], [1.5697, 4.4237, 4.256035], [4.4237, 4.1383, 3.85072], [-0.285416, 0.0, 6.080067], [3.139416, 2.854, 6.080067], [0.0, 0.0, 0.0], [2.854, 2.854, 0.0], [0.0, 0.0, 4.053378], [2.854, 2.854, 4.053378], [2.854, 0.0, 2.026689], [0.0, 2.854, 2.026689], [2.854, 0.0, 6.080067], [0.0, 2.854, 6.080067]]}, "structure_after_relaxing_A": {"symbols": ["O", "O", "O", "O", "O", "O", "O", "O", "O", "O", "O", "O", "Sn", "Sn", "Sn", "Sn", "Sr", "Sr", "Sr", "Sr"], "cell": [[5.708, 0.0, 0.0], [0.0, 5.708, 0.0], [0.0, 0.0, 8.106422]], "positions": [[1.233996, 1.618288, 7.82329], [4.087996, 1.235712, 0.283132], [1.620004, 4.472288, 7.82329], [4.474004, 4.089712, 0.283132], [0.377557, 0.073893, 2.026605], [2.476443, 2.927893, 2.026605], [1.233996, 1.618288, 4.336343], [4.087996, 1.235712, 3.770079], [1.620004, 4.472288, 4.336343], [4.474004, 4.089712, 3.770079], [5.330443, -0.073893, 6.079816], [3.231557, 2.780107, 6.079816], [0.0, 0.0, -0.0], [2.854, 2.854, -0.0], [0.0, 0.0, 4.053211], [2.854, 2.854, 4.053211], [2.884864, -0.151846, 2.026605], [-0.030864, 2.702154, 2.026605], [2.823136, 0.151846, 6.079816], [0.030864, 3.005846, 6.079816]]}}, {"material": "Ba₀.₅Pb₀.₅SnO₃", "is_an_ordered_model_of_an_alloy": true, "strains_along_the_cell_vectors_in_the_plane_percent": [-1.6, -1.6], "principal_strains_in_the_plane_percent": [-1.6, -1.6], "strain_along_the_growth_percent": 1.88, "mean_bonds_A": {"Sn–O": 2.057}, "mean_B_O_B_angles_degrees": {"in the plane": 164.0, "across the plane": 173.1}, "electronic_permittivity_r2scan": 4.89, "share_of_exact_exchange": 0.205, "orbitals_of_the_edges_r2scan": {"valence": {"O 2s": 0.005, "O 2p": 0.731, "Sn 5p": 0.013, "Pb 6s": 0.246}, "conduction": {"O 2s": 0.177, "O 2p": 0.171, "Sn 5s": 0.61, "Ba 6s": 0.013, "Pb 6s": 0.025}}, "gap_eV": {"r²SCAN": 2.139, "HSE06": 2.807, "dielectric-dependent hybrid": 3.139, "that hybrid with spin–orbit coupling": 3.124}, "structure_before_relaxing_A": {"symbols": ["O", "O", "O", "O", "O", "O", "O", "O", "O", "O", "O", "O", "Sn", "Sn", "Sn", "Sn", "Ba", "Pb", "Ba", "Pb"], "cell": [[5.708, 0.0, 0.0], [0.0, 5.708, 0.0], [0.0, 0.0, 8.282931]], "positions": [[1.2843, 1.5697, -0.207095], [4.1383, 1.2843, 0.207095], [1.5697, 4.4237, -0.207095], [4.4237, 4.1383, 0.207095], [0.28537, 0.0, 2.070733], [2.56863, 2.854, 2.070733], [1.5697, 1.2843, 4.34856], [4.4237, 1.5697, 3.934371], [1.2843, 4.1383, 4.34856], [4.1383, 4.4237, 3.934371], [-0.28537, 0.0, 6.212198], [3.13937, 2.854, 6.212198], [0.0, 0.0, 0.0], [2.854, 2.854, 0.0], [0.0, 0.0, 4.141466], [2.854, 2.854, 4.141466], [2.854, 0.0, 2.070733], [0.0, 2.854, 2.070733], [2.854, 0.0, 6.212198], [0.0, 2.854, 6.212198]]}, "structure_after_relaxing_A": {"symbols": ["O", "O", "O", "O", "O", "O", "O", "O", "O", "O", "O", "O", "Sn", "Sn", "Sn", "Sn", "Ba", "Pb", "Ba", "Pb"], "cell": [[5.708, 0.0, 0.0], [0.0, 5.708, 0.0], [0.0, -0.02845, 8.357076]], "positions": [[1.22195, 1.605181, 8.301421], [4.089449, 1.237545, 0.04166], [1.618551, 4.442006, 8.315416], [4.48605, 4.074369, 0.055656], [0.068821, -0.007112, 2.089269], [2.671078, 2.846888, 2.089269], [1.618551, 1.22332, 4.220198], [4.48605, 1.619406, 4.122883], [1.22195, 4.060145, 4.234194], [4.089449, 4.45623, 4.136878], [5.639179, -0.021337, 6.267807], [3.036922, 2.832663, 6.267807], [0.0, 0.0, -0.0], [2.854, 2.854, -0.0], [0.0, -0.014225, 4.178538], [2.854, 2.839775, 4.178538], [2.868366, -0.007112, 2.089269], [0.112335, 2.846888, 2.089269], [2.839634, -0.021337, 6.267807], [-0.112335, 2.832663, 6.267807]]}}], "superlattice": {"thicknesses_A": {"Ba₀.₅Pb₀.₅SnO₃": 23.0, "SrSnO₃": 26.3}, "atoms_held": [1, 3, 6, 8, 11, 14, 17, 20, 23, 26, 29, 31, 34, 36, 39, 42, 45, 48, 51, 53, 56, 59, 63, 66, 70, 73, 76, 79, 82, 85, 89, 92, 95, 98, 102, 105, 108, 111, 115, 118], "structure_before_relaxing_A": {"symbols": ["O", "O", "O", "O", "O", "O", "O", "O", "O", "O", "O", "O", "O", "O", "O", "O", "O", "O", "O", "O", "O", "O", "O", "O", "O", "O", "O", "O", "O", "O", "O", "O", "O", "Sn", "Sn", "Sn", "Sn", "Sn", "Sn", "Sn", "Sn", "Sn", "Sn", "Sn", "Ba", "Ba", "Ba", "Pb", "Pb", "Pb", "Ba", "Ba", "Pb", "Pb", "Pb", "O", "O", "O", "O", "O", "O", "O", "O", "O", "O", "O", "O", "O", "O", "O", "O", "O", "O", "O", "O", "O", "O", "O", "O", "O", "O", "O", "O", "O", "O", "O", "O", "O", "O", "O", "O", "O", "O", "O", "Sn", "Sn", "Sn", "Sn", "Sn", "Sn", "Sn", "Sn", "Sn", "Sn", "Sn", "Sn", "Sn", "Sr", "Sr", "Sr", "Sr", "Sr", "Sr", "Sr", "Sr", "Sr", "Sr", "Sr", "Sr", "Sr"], "cell": [[5.708, 0.0, 0.0], [0.0, 5.708, 0.0], [0.0, -0.078238, 49.32783]], "positions": [[1.22195, 1.555393, 49.272175], [1.22195, 1.605181, 8.301421], [1.22195, 1.576731, 16.658497], [4.089449, 1.209095, 8.398736], [4.089449, 1.180645, 16.755812], [1.618551, 4.392218, 49.28617], [1.618551, 4.442006, 8.315416], [1.618551, 4.413556, 16.672492], [4.48605, 4.045919, 8.412732], [4.48605, 4.017469, 16.769808], [0.068821, 5.700888, 2.089269], [0.068821, 5.672438, 10.446345], [0.068821, 5.643988, 18.803421], [2.671078, 2.846888, 2.089269], [2.671078, 2.818438, 10.446345], [2.671078, 2.789988, 18.803421], [1.618551, 1.22332, 4.220198], [1.618551, 1.19487, 12.577274], [1.618551, 1.16642, 20.93435], [4.48605, 1.619406, 4.122883], [4.48605, 1.590956, 12.479959], [4.48605, 1.562506, 20.837035], [1.22195, 4.060145, 4.234194], [1.22195, 4.031695, 12.59127], [1.22195, 4.003245, 20.948346], [4.089449, 4.45623, 4.136878], [4.089449, 4.42778, 12.493954], [4.089449, 4.39933, 20.85103], [5.639179, 5.686663, 6.267807], [5.639179, 5.658213, 14.624883], [3.036922, 2.832663, 6.267807], [3.036922, 2.804213, 14.624883], [3.036922, 2.775763, 22.981959], [0.0, -0.0, -0.0], [0.0, 5.67955, 8.357076], [0.0, 5.6511, 16.714152], [2.854, 2.82555, 8.357076], [2.854, 2.7971, 16.714152], [0.0, 5.693775, 4.178538], [0.0, 5.665325, 12.535614], [0.0, 5.636875, 20.89269], [2.854, 2.839775, 4.178538], [2.854, 2.811325, 12.535614], [2.854, 2.782875, 20.89269], [2.868366, 5.700888, 2.089269], [2.868366, 5.672438, 10.446345], [2.868366, 5.643988, 18.803421], [0.112335, 2.846888, 2.089269], [0.112335, 2.818438, 10.446345], [0.112335, 2.789988, 18.803421], [2.839634, 5.686663, 6.267807], [2.839634, 5.658213, 14.624883], [5.595665, 2.832663, 6.267807], [5.595665, 2.804213, 14.624883], [5.595665, 2.775763, 22.981959], [1.233996, 1.54005, 24.725433], [1.233996, 1.54005, 32.831855], [1.233996, 1.54005, 40.938277], [4.087996, 1.157474, 25.291697], [4.087996, 1.157475, 33.398119], [4.087996, 1.157474, 41.504541], [4.087996, 1.235712, 0.283132], [1.620004, 4.39405, 24.725433], [1.620004, 4.39405, 32.831855], [1.620004, 4.39405, 40.938277], [4.474004, 4.011474, 25.291697], [4.474004, 4.011474, 33.398119], [4.474004, 4.011474, 41.504541], [4.474004, 4.089712, 0.283132], [0.377557, -0.004344, 27.03517], [0.377557, -0.004344, 35.141592], [0.377557, -0.004344, 43.248014], [2.476443, 2.849655, 27.03517], [2.476443, 2.849655, 35.141592], [2.476443, 2.849655, 43.248014], [1.233996, 1.54005, 29.344908], [1.233996, 1.54005, 37.45133], [1.233996, 1.54005, 45.557752], [4.087996, 1.157475, 28.778644], [4.087996, 1.157475, 36.885066], [4.087996, 1.157475, 44.991488], [1.620004, 4.39405, 29.344908], [1.620004, 4.39405, 37.45133], [1.620004, 4.39405, 45.557752], [4.474004, 4.011474, 28.778644], [4.474004, 4.011474, 36.885066], [4.474004, 4.011474, 44.991488], [5.330443, 5.55587, 22.981959], [5.330443, 5.55587, 31.088381], [5.330443, 5.55587, 39.194803], [5.330443, 5.55587, 47.301225], [3.231557, 2.701869, 31.088381], [3.231557, 2.701869, 39.194803], [3.231557, 2.701869, 47.301225], [0.0, 5.629763, 25.008565], [0.0, 5.629763, 33.114987], [0.0, 5.629763, 41.221409], [2.854, 2.775762, 25.008565], [2.854, 2.775762, 33.114987], [2.854, 2.775762, 41.221409], [2.854, 2.854, 0.0], [0.0, 5.629763, 29.061776], [0.0, 5.629763, 37.168198], [0.0, 5.629763, 45.27462], [2.854, 2.775762, 29.061776], [2.854, 2.775762, 37.168198], [2.854, 2.775762, 45.27462], [2.884864, 5.477917, 27.03517], [2.884864, 5.477917, 35.141592], [2.884864, 5.477917, 43.248014], [5.677136, 2.623916, 27.03517], [5.677136, 2.623916, 35.141592], [5.677136, 2.623917, 43.248014], [2.823136, 0.073609, 22.981959], [2.823136, 0.073609, 31.088381], [2.823136, 0.073609, 39.194803], [2.823136, 0.073609, 47.301225], [0.030864, 2.927608, 31.088381], [0.030864, 2.927608, 39.194803], [0.030864, 2.927608, 47.301225]]}, "structure_after_relaxing_A": {"symbols": ["O", "O", "O", "O", "O", "O", "O", "O", "O", "O", "O", "O", "O", "O", "O", "O", "O", "O", "O", "O", "O", "O", "O", "O", "O", "O", "O", "O", "O", "O", "O", "O", "O", "Sn", "Sn", "Sn", "Sn", "Sn", "Sn", "Sn", "Sn", "Sn", "Sn", "Sn", "Ba", "Ba", "Ba", "Pb", "Pb", "Pb", "Ba", "Ba", "Pb", "Pb", "Pb", "O", "O", "O", "O", "O", "O", "O", "O", "O", "O", "O", "O", "O", "O", "O", "O", "O", "O", "O", "O", "O", "O", "O", "O", "O", "O", "O", "O", "O", "O", "O", "O", "O", "O", "O", "O", "O", "O", "O", "Sn", "Sn", "Sn", "Sn", "Sn", "Sn", "Sn", "Sn", "Sn", "Sn", "Sn", "Sn", "Sn", "Sr", "Sr", "Sr", "Sr", "Sr", "Sr", "Sr", "Sr", "Sr", "Sr", "Sr", "Sr", "Sr"], "cell": [[5.708, 0.0, 0.0], [0.0, 5.708, 0.0], [0.0, -0.078238, 49.32783]], "positions": [[1.238789, 1.547377, 49.12782], [1.22195, 1.605181, 8.301421], [1.232888, 1.566757, 16.664016], [4.089449, 1.209095, 8.398736], [4.096402, 1.187699, 16.777215], [1.63075, 4.412336, 49.129992], [1.618551, 4.442006, 8.315416], [1.613011, 4.409323, 16.650378], [4.48605, 4.045919, 8.412732], [4.482881, 4.022555, 16.757856], [0.132998, 5.825355, 2.091703], [0.068821, 5.672438, 10.446345], [0.091246, 5.49593, 18.807129], [2.606706, 2.825117, 2.087643], [2.671078, 2.818438, 10.446345], [2.647362, 2.832005, 18.809649], [1.604169, 1.229325, 4.273078], [1.618551, 1.19487, 12.577274], [1.652161, 1.138751, 21.023679], [4.453837, 1.593672, 4.112287], [4.48605, 1.590956, 12.479959], [4.513402, 1.594583, 20.694176], [1.226075, 4.072436, 4.240256], [1.22195, 4.031695, 12.59127], [1.22734, 4.016567, 21.027501], [4.106521, 4.433246, 4.093376], [4.089449, 4.42778, 12.493954], [4.035478, 4.461172, 20.894421], [5.62281, 5.551248, 6.269267], [5.639179, 5.658213, 14.624883], [3.041396, 2.864969, 6.266966], [3.036922, 2.804213, 14.624883], [3.128625, 2.663579, 22.953639], [-0.009852, 0.009071, 0.008391], [0.0, 5.67955, 8.357076], [0.002536, 5.658452, 16.712467], [2.854, 2.82555, 8.357076], [2.850937, 2.801289, 16.717659], [7.2e-05, 5.696619, 4.177235], [0.0, 5.665325, 12.535614], [-0.007816, 5.644971, 20.896661], [2.838575, 2.837833, 4.177385], [2.854, 2.811325, 12.535614], [2.867075, 2.792504, 20.898575], [2.86134, 5.685572, 2.081623], [2.868366, 5.672438, 10.446345], [2.863975, 5.669536, 18.819191], [0.060324, 2.761386, 2.120643], [0.112335, 2.818438, 10.446345], [0.097875, 2.905934, 18.779196], [2.842939, 5.696177, 6.265991], [2.839634, 5.658213, 14.624883], [5.601379, 2.948452, 6.275141], [5.595665, 2.804213, 14.624883], [5.653784, 2.677532, 22.933691], [1.19328, 1.568604, 24.825334], [1.233996, 1.54005, 32.831855], [1.233264, 1.541389, 40.93427], [4.063423, 1.119795, 25.244788], [4.087996, 1.157475, 33.398119], [4.085957, 1.156934, 41.500826], [4.07304, 1.228396, 0.097813], [1.68334, 4.445773, 24.771766], [1.620004, 4.39405, 32.831855], [1.620564, 4.395852, 40.943291], [4.489783, 3.980797, 25.202921], [4.474004, 4.011474, 33.398119], [4.474642, 4.011741, 41.505303], [4.510996, 4.063507, 0.231343], [0.342498, -0.042314, 27.030701], [0.377557, -0.004344, 35.141592], [0.368376, 0.008932, 43.245553], [2.5067, 2.852775, 27.031562], [2.476443, 2.849655, 35.141592], [2.481872, 2.837627, 43.244934], [1.227649, 1.539066, 29.320937], [1.233996, 1.54005, 37.45133], [1.220845, 1.55297, 45.558056], [4.081391, 1.146272, 28.779639], [4.087996, 1.157475, 36.885066], [4.07524, 1.14878, 45.029595], [1.623583, 4.393409, 29.340703], [1.620004, 4.39405, 37.45133], [1.633201, 4.412556, 45.520302], [4.480862, 3.996081, 28.789525], [4.474004, 4.011474, 36.885066], [4.479255, 4.006046, 44.996202], [5.453656, 5.791812, 22.949386], [5.333101, 5.556972, 31.088083], [5.330443, 5.55587, 39.194803], [5.384658, 5.534047, 47.301643], [3.226776, 2.695109, 31.088095], [3.231557, 2.701869, 39.194803], [3.175864, 2.759755, 47.299563], [0.011057, 5.60036, 24.996544], [0.0, 5.629763, 33.114987], [-0.001194, 5.631805, 41.220077], [2.838239, 2.760265, 24.999477], [2.854, 2.775762, 33.114987], [2.854443, 2.775898, 41.2198], [2.870791, 2.870342, 0.008357], [-0.005181, 5.621662, 29.060493], [0.0, 5.629763, 37.168198], [0.00403, 5.62824, 45.272258], [2.855954, 2.772244, 29.060912], [2.854, 2.775762, 37.168198], [2.845654, 2.780917, 45.271557], [2.870779, 5.479066, 27.028381], [2.884864, 5.477917, 35.141592], [2.883664, 5.4808, 43.251039], [5.676925, 2.614414, 27.021468], [5.677136, 2.623916, 35.141592], [5.678216, 2.626368, 43.250209], [2.871311, -0.041706, 22.949181], [2.823008, 0.071364, 31.08759], [2.823136, 0.073609, 39.194803], [2.835602, 0.066387, 47.293004], [0.030608, 2.923259, 31.083845], [0.030864, 2.927608, 39.194803], [0.011067, 2.908848, 47.327309]]}}, "run_times": ["r²SCAN relaxation of a strained layer in the DFT code, 4 runs (20 atoms): 36 to 64 s each on 16 vCPUs (AMD EPYC).", "r²SCAN bands and permittivity of a strained layer in the DFT code, 2 runs (20 atoms): 55 to 75 s each on 16 vCPUs (AMD EPYC).", "r²SCAN, HSE06, dielectric-dependent hybrid and spin–orbit levels of a strained layer in the DFT code, 2 runs (20 atoms): 185 to 312 s each on 16 vCPUs (Intel Xeon).", "r²SCAN relaxation of the superlattice (120 atoms): 262 s on 16 vCPUs (AMD EPYC)."]}